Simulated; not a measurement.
{"material": "amorphous Si₀.₉Y₀.₁O₁.₆₇N₀.₁₉ on 3C-SiC", "family": "amorphous insulators on silicon, germanium and other cubic channels", "design": {"channel": "3C-SiC", "host": "Si", "guest": "Y", "share": 0.1, "nitrogen": 0.1}, "what": "one periodic stack of amorphous Si₀.₉Y₀.₁O₁.₆₇N₀.₁₉ and 3C-SiC(001), with two interfaces", "formula": "Y3C60N7O68Si97", "method": "A stack is periodic, with two abrupt interfaces on 3C-SiC(001), and has no native oxide, interlayer, hydrogen or fixed charge. Both of the channel's faces end in Si. The insulator has just enough extra anions to take the electrons of the faces' cut bonds. The insulator was melted and quenched between the faces by the learned potential PET-MAD, with every mass set to 25 u, under restraints that keep the channel whole, its back bonds free of anions, the anions apart and the film unpolarised. Then r²SCAN relaxed it for up to about eight steps at one k-point, with the channel's inner planes held, and lined up the two sides by the potentials at their atoms. The insulator's edges are medians over 6 cells of the glass alone, which PET-MAD quenched and r²SCAN relaxed. They are from PBE0 with 1/ε∞ of exact exchange, in one snapshot of PET-MAD's zero-point and 300 K vibrations. The channel's edges are HSE06's at r²SCAN's lattice, with the valence edge raised as spin–orbit coupling raises r²SCAN's. The code is our DFT code, but for the channel's lattice and spin–orbit shift and the glass's ε∞, which are VASP's.", "check_against_measurements": {"summary": "This method failed its check, against internal photoemission from one group on 12 channels and photoemission from seven groups on silicon. Between channels, a change in the insulator's conduction edge over the channel's valence edge was 0.68 eV off (root mean square), where 0.5 was allowed and predicting no change gives 0.70. A change of insulator was 0.69 eV off for electrons, against 0.64, and 0.87 for holes, against 0.92. Without silica, both were about twice as far off as predicting no change. Against internal photoemission, the conduction edges of insulators other than silica lay 0.5 eV too low on silicon, on average, and 0.5 eV too high on germanium. Barriers for holes were 0.7 eV too high on average, and Al₂O₃'s and HfO₂'s on silicon 0.9 to 2.3 eV too high. Nine of the alloy channels weren't compared, SiGe among them. The channel's gap, which the barrier for electrons subtracts, is unchecked, as are the density, the permittivity and the bonds.", "properties": {}}, "caveats": ["The potential feels no long-range field, and it sets where the ions near the interface end up, and so the interface's dipole. Melting eight pairs again in r²SCAN moved their mean barriers by up to 0.7 eV, and the standard errors leave that out.", "A stack has a gap if r²SCAN gives it over 0.3 eV at its one k-point. The others are averaged in, and the mean is unsound if they are the majority.", "By our own rule, a cell is partly crystallised if its cations' strongest Bragg peak is over half a perfect crystal's. Glassy ones have 0.15 to 0.4 of it, and some lie between.", "The hybrid's gaps of these glasses can miss those of real films by about 2 eV either way. Silica's is 9.9 eV against a measured 8.9 (Afanas'ev and Stesmans, 2000)."], "against_photoemission": "This very pair wasn't compared. In the check's SiO₂ on 3C-SiC, the insulator's conduction edge over the channel's valence edge is within 0.1 eV of one group's measured value, and the barrier for holes is 1.09 eV above what follows from that group's gap of the insulator. Nitrogen moves the valence edge, and this design may miss by another amount.", "this_stack": {"electron_barrier_ev": 3.606, "hole_barrier_ev": 2.038, "r2scan_gap_at_one_k_point_ev": 0.936}, "mean_of_all_stacks": {"electron_barrier_ev": 3.096, "hole_barrier_ev": 2.561, "percent_with_a_gap": 100.0}, "partly_crystallised": false, "strongest_bragg_peak_of_the_cations": 0.215, "mean_atom_of_the_channel_faces": {"bonds_to_insulator_anions": 1.95, "bonds_to_insulator_cations": 0.05, "bonds_along_the_face": 0.0, "share_with_under_four_bonds": 0.05}, "largest_force_left_ev_angstrom": 0.045, "quench_ps": 13.8, "structure_from_learned_potential": {"lattice_angstrom": [[8.708, 4.354, 0.0], [-4.354, 8.708, 0.0], [0.0, 0.0, 30.112]], "sites_fractional": [["Si", 0.9653, 0.995, 0.4377], ["Si", 0.3207, 0.1016, 0.4311], ["Si", 0.1818, 0.3953, 0.4334], ["Si", 0.4696, 0.4885, 0.4386], ["Si", 0.3954, 0.8035, 0.434], ["Si", 0.6833, 0.8974, 0.4334], ["Si", 0.6254, 0.2062, 0.432], ["Si", 0.8959, 0.2977, 0.4379], ["Si", 0.8375, 0.6004, 0.4358], ["Si", 0.1124, 0.7048, 0.4314], ["C", 0.247, 0.2459, 0.3989], ["C", 0.352, 0.9498, 0.3953], ["C", 0.449, 0.6476, 0.4012], ["C", 0.5487, 0.3546, 0.3998], ["C", 0.6496, 0.0481, 0.3957], ["C", 0.7463, 0.7423, 0.4011], ["C", 0.8579, 0.4499, 0.3978], ["C", 0.9479, 0.1477, 0.3993], ["C", 0.05, 0.8569, 0.3995], ["C", 0.1495, 0.5491, 0.3965], ["Si", 0.0962, 0.1951, 0.3624], ["Si", 0.1975, 0.9032, 0.3614], ["Si", 0.3004, 0.5992, 0.3617], ["Si", 0.4007, 0.3006, 0.3619], ["Si", 0.502, 0.9999, 0.36], ["Si", 0.5997, 0.6947, 0.3632], ["Si", 0.7022, 0.4039, 0.3631], ["Si", 0.8007, 0.0999, 0.3615], ["Si", 0.8984, 0.8002, 0.3626], ["Si", 0.0005, 0.4994, 0.3606], ["C", 0.15, 0.05, 0.3253], ["C", 0.45, 0.15, 0.3253], ["C", 0.35, 0.45, 0.3253], ["C", 0.65, 0.55, 0.3253], ["C", 0.55, 0.85, 0.3253], ["C", 0.85, 0.95, 0.3253], ["C", 0.75, 0.25, 0.3253], ["C", 0.05, 0.35, 0.3253], ["C", 0.95, 0.65, 0.3253], ["C", 0.25, 0.75, 0.3253], ["Si", 0.0, 0.0, 0.2892], ["Si", 0.3, 0.1, 0.2892], ["Si", 0.2, 0.4, 0.2892], ["Si", 0.5, 0.5, 0.2892], ["Si", 0.4, 0.8, 0.2892], ["Si", 0.7, 0.9, 0.2892], ["Si", 0.6, 0.2, 0.2892], ["Si", 0.9, 0.3, 0.2892], ["Si", 0.8, 0.6, 0.2892], ["Si", 0.1, 0.7, 0.2892], ["C", 0.25, 0.25, 0.253], ["C", 0.35, 0.95, 0.253], ["C", 0.45, 0.65, 0.253], ["C", 0.55, 0.35, 0.253], ["C", 0.65, 0.05, 0.253], ["C", 0.75, 0.75, 0.253], ["C", 0.85, 0.45, 0.253], ["C", 0.95, 0.15, 0.253], ["C", 0.05, 0.85, 0.253], ["C", 0.15, 0.55, 0.253], ["Si", 0.1, 0.2, 0.2169], ["Si", 0.2, 0.9, 0.2169], ["Si", 0.3, 0.6, 0.2169], ["Si", 0.4, 0.3, 0.2169], ["Si", 0.5, 1.0, 0.2169], ["Si", 0.6, 0.7, 0.2169], ["Si", 0.7, 0.4, 0.2169], ["Si", 0.8, 0.1, 0.2169], ["Si", 0.9, 0.8, 0.2169], ["Si", 1.0, 0.5, 0.2169], ["C", 0.15, 0.05, 0.1807], ["C", 0.45, 0.15, 0.1807], ["C", 0.35, 0.45, 0.1807], ["C", 0.65, 0.55, 0.1807], ["C", 0.55, 0.85, 0.1807], ["C", 0.85, 0.95, 0.1807], ["C", 0.75, 0.25, 0.1807], ["C", 0.05, 0.35, 0.1807], ["C", 0.95, 0.65, 0.1807], ["C", 0.25, 0.75, 0.1807], ["Si", 0.0, 0.0, 0.1446], ["Si", 0.3, 0.1, 0.1446], ["Si", 0.2, 0.4, 0.1446], ["Si", 0.5, 0.5, 0.1446], ["Si", 0.4, 0.8, 0.1446], ["Si", 0.7, 0.9, 0.1446], ["Si", 0.6, 0.2, 0.1446], ["Si", 0.9, 0.3, 0.1446], ["Si", 0.8, 0.6, 0.1446], ["Si", 0.1, 0.7, 0.1446], ["C", 0.25, 0.25, 0.1084], ["C", 0.35, 0.95, 0.1084], ["C", 0.45, 0.65, 0.1084], ["C", 0.55, 0.35, 0.1084], ["C", 0.65, 0.05, 0.1084], ["C", 0.75, 0.75, 0.1084], ["C", 0.85, 0.45, 0.1084], ["C", 0.95, 0.15, 0.1084], ["C", 0.05, 0.85, 0.1084], ["C", 0.15, 0.55, 0.1084], ["Si", 0.1001, 0.2046, 0.0722], ["Si", 0.1996, 0.8991, 0.0735], ["Si", 0.2986, 0.6002, 0.0732], ["Si", 0.3972, 0.3016, 0.0722], ["Si", 0.5019, 0.9973, 0.073], ["Si", 0.6009, 0.6994, 0.0728], ["Si", 0.6994, 0.3999, 0.0726], ["Si", 0.799, 0.1008, 0.0722], ["Si", 0.8978, 0.8022, 0.0724], ["Si", 0.9987, 0.5029, 0.0728], ["C", 0.1484, 0.0527, 0.0354], ["C", 0.4495, 0.15, 0.0354], ["C", 0.3451, 0.4512, 0.0359], ["C", 0.6486, 0.5494, 0.0366], ["C", 0.5515, 0.8494, 0.0362], ["C", 0.8474, 0.952, 0.0356], ["C", 0.7472, 0.2501, 0.036], ["C", 0.0489, 0.3544, 0.036], ["C", 0.9475, 0.6533, 0.0367], ["C", 0.2485, 0.7513, 0.0374], ["Si", 0.9957, 0.0044, 0.0004], ["Si", 0.3089, 0.0689, 0.0058], ["Si", 0.1897, 0.4214, 0.9995], ["Si", 0.4977, 0.5, 0.0018], ["Si", 0.402, 0.7904, 0.0031], ["Si", 0.699, 0.8996, 0.9987], ["Si", 0.6001, 0.1998, 0.9991], ["Si", 0.8979, 0.3027, 0.0014], ["Si", 0.7984, 0.6006, 0.0013], ["Si", 0.0951, 0.7107, 0.0022], ["O", 0.0488, 0.8569, 0.9766], ["O", 0.2806, 0.6003, 0.8839], ["Si", 0.1504, 0.5377, 0.8548], ["O", 0.691, 0.42, 0.5567], ["O", 0.4857, 0.247, 0.626], ["O", 0.0112, 0.9828, 0.8423], ["O", 0.4476, 0.6476, 0.9773], ["O", 0.7859, 0.3627, 0.7251], ["Si", 0.6426, 0.0719, 0.91], ["O", 0.6764, 0.6819, 0.5341], ["O", 0.2395, 0.7569, 0.6225], ["O", 0.9681, 0.6297, 0.766], ["O", 0.3849, 0.7201, 0.7592], ["Y", 0.3517, 0.9623, 0.5995], ["O", 0.445, 0.5052, 0.5942], ["O", 0.7393, 0.8965, 0.5837], ["O", 0.2539, 0.7449, 0.4603], ["O", 0.8497, 0.4517, 0.9769], ["N", 0.5417, 0.3511, 0.9722], ["O", 0.1993, 0.156, 0.8137], ["O", 0.5478, 0.9902, 0.6415], ["O", 0.8584, 0.5844, 0.6873], ["O", 0.6496, 0.2398, 0.9023], ["Y", 0.8094, 0.9632, 0.8195], ["Si", 0.4418, 0.8758, 0.7577], ["N", 0.5309, 0.8754, 0.4665], ["O", 0.8313, 0.3828, 0.6334], ["N", 0.2119, 0.2199, 0.7224], ["O", 0.1804, 0.9432, 0.5563], ["O", 0.68, 0.1403, 0.6831], ["Si", 0.88, 0.6085, 0.8117], ["O", 0.2083, 0.5464, 0.8044], ["O", 0.9345, 0.3135, 0.5538], ["Si", 0.2263, 0.2818, 0.9061], ["O", 0.5812, 0.901, 0.7284], ["O", 0.4924, 0.9268, 0.8066], ["O", 0.0818, 0.7397, 0.697], ["O", 0.0313, 0.0365, 0.4847], ["O", 0.9498, 0.1544, 0.9769], ["Si", 0.1125, 0.8139, 0.6505], ["O", 0.4874, 0.7657, 0.8776], ["O", 0.4679, 0.5535, 0.8205], ["O", 0.7878, 0.8939, 0.6743], ["O", 0.1472, 0.4813, 0.543], ["Y", 0.295, 0.6256, 0.5644], ["Si", 0.8005, 0.3259, 0.5835], ["O", 0.1429, 0.5683, 0.9761], ["Si", 0.4607, 0.0166, 0.496], ["O", 0.4686, 0.7867, 0.5757], ["O", 0.822, 0.9364, 0.4598], ["O", 0.1322, 0.3867, 0.8786], ["O", 0.3211, 0.4378, 0.4594], ["O", 0.492, 0.0289, 0.8903], ["Si", 0.1086, 0.1877, 0.7694], ["O", 0.5986, 0.4551, 0.6688], ["O", 0.1761, 0.1262, 0.8995], ["N", 0.2905, 0.0256, 0.4807], ["O", 0.5471, 0.5119, 0.9009], ["Si", 0.4351, 0.9107, 0.8577], ["O", 0.9745, 0.8067, 0.6208], ["O", 0.1661, 0.9762, 0.6633], ["O", 0.7853, 0.7394, 0.8183], ["O", 0.2708, 0.9193, 0.8549], ["O", 0.3598, 0.4509, 0.7439], ["Si", 0.7646, 0.4458, 0.6789], ["O", 0.7857, 0.5237, 0.4797], ["Si", 0.0742, 0.3448, 0.5258], ["O", 0.4839, 0.0481, 0.5463], ["O", 0.3269, 0.966, 0.7326], ["Si", 0.1571, 0.0418, 0.852], ["Si", 0.8115, 0.8191, 0.6265], ["O", 0.7588, 0.987, 0.8875], ["Si", 0.6317, 0.7654, 0.577], ["N", 0.7551, 0.2449, 0.4643], ["Si", 0.1946, 0.0452, 0.7124], ["Si", 0.161, 0.0516, 0.5172], ["Si", 0.8248, 0.3189, 0.7764], ["Si", 0.2474, 0.3872, 0.709], ["O", 0.2186, 0.3039, 0.9616], ["O", 0.9981, 0.6009, 0.8524], ["O", 0.9774, 0.6646, 0.4596], ["Si", 0.3565, 0.5687, 0.7809], ["O", 0.529, 0.5161, 0.4887], ["O", 0.7018, 0.6906, 0.6218], ["O", 0.3867, 0.3028, 0.8953], ["O", 0.7287, 0.1772, 0.5943], ["O", 0.064, 0.0359, 0.7473], ["Si", 0.6165, 0.1493, 0.6318], ["Si", 0.4676, 0.4136, 0.6369], ["O", 0.3202, 0.4099, 0.6619], ["O", 0.7492, 0.7482, 0.9762], ["Si", 0.4447, 0.6073, 0.8709], ["O", 0.3513, 0.9352, 0.9765], ["N", 0.6455, 0.0504, 0.9687], ["Si", 0.6499, 0.9753, 0.6869], ["O", 0.8032, 0.4573, 0.8075], ["O", 0.1673, 0.2076, 0.5367], ["O", 0.763, 0.1755, 0.7924], ["Si", 0.6701, 0.527, 0.5168], ["O", 0.4803, 0.1528, 0.4587], ["Si", 0.0014, 0.6033, 0.7152], ["O", 0.9947, 0.3002, 0.7781], ["O", 0.1058, 0.4751, 0.7086], ["N", 0.046, 0.348, 0.4676], ["Si", 0.5339, 0.352, 0.9146]]}, "structure_after_r2scan": {"lattice_angstrom": [[8.708, 4.354, 0.0], [-4.354, 8.708, 0.0], [0.0, 0.0, 30.112]], "sites_fractional": [["Si", 0.9693, 0.9954, 0.4373], ["Si", 0.3219, 0.101, 0.431], ["Si", 0.1837, 0.3961, 0.4325], ["Si", 0.4719, 0.4899, 0.4383], ["Si", 0.3964, 0.804, 0.4332], ["Si", 0.6858, 0.8978, 0.4326], ["Si", 0.6259, 0.2063, 0.4312], ["Si", 0.8976, 0.2985, 0.4367], ["Si", 0.8365, 0.6005, 0.4343], ["Si", 0.1121, 0.7047, 0.4305], ["C", 0.2481, 0.2454, 0.3986], ["C", 0.3525, 0.9504, 0.3949], ["C", 0.4504, 0.6478, 0.4007], ["C", 0.5494, 0.355, 0.3995], ["C", 0.6501, 0.0485, 0.3952], ["C", 0.7472, 0.7427, 0.4003], ["C", 0.8586, 0.4502, 0.3968], ["C", 0.95, 0.1475, 0.399], ["C", 0.0512, 0.8572, 0.3989], ["C", 0.15, 0.5493, 0.3959], ["Si", 0.0974, 0.1952, 0.3624], ["Si", 0.1985, 0.9035, 0.3613], ["Si", 0.3012, 0.5993, 0.3618], ["Si", 0.4013, 0.3007, 0.3621], ["Si", 0.5024, 0.0002, 0.3599], ["Si", 0.6002, 0.6953, 0.363], ["Si", 0.7026, 0.4039, 0.3629], ["Si", 0.8016, 0.0999, 0.3616], ["Si", 0.8994, 0.8006, 0.3626], ["Si", 0.0012, 0.4997, 0.3604], ["C", 0.15, 0.05, 0.3253], ["C", 0.45, 0.15, 0.3253], ["C", 0.35, 0.45, 0.3253], ["C", 0.65, 0.55, 0.3253], ["C", 0.55, 0.85, 0.3253], ["C", 0.85, 0.95, 0.3253], ["C", 0.75, 0.25, 0.3253], ["C", 0.05, 0.35, 0.3253], ["C", 0.95, 0.65, 0.3253], ["C", 0.25, 0.75, 0.3253], ["Si", 0.0, 0.0, 0.2892], ["Si", 0.3, 0.1, 0.2892], ["Si", 0.2, 0.4, 0.2892], ["Si", 0.5, 0.5, 0.2892], ["Si", 0.4, 0.8, 0.2892], ["Si", 0.7, 0.9, 0.2892], ["Si", 0.6, 0.2, 0.2892], ["Si", 0.9, 0.3, 0.2892], ["Si", 0.8, 0.6, 0.2892], ["Si", 0.1, 0.7, 0.2892], ["C", 0.25, 0.25, 0.253], ["C", 0.35, 0.95, 0.253], ["C", 0.45, 0.65, 0.253], ["C", 0.55, 0.35, 0.253], ["C", 0.65, 0.05, 0.253], ["C", 0.75, 0.75, 0.253], ["C", 0.85, 0.45, 0.253], ["C", 0.95, 0.15, 0.253], ["C", 0.05, 0.85, 0.253], ["C", 0.15, 0.55, 0.253], ["Si", 0.1, 0.2, 0.2169], ["Si", 0.2, 0.9, 0.2169], ["Si", 0.3, 0.6, 0.2169], ["Si", 0.4, 0.3, 0.2169], ["Si", 0.5, 1.0, 0.2169], ["Si", 0.6, 0.7, 0.2169], ["Si", 0.7, 0.4, 0.2169], ["Si", 0.8, 0.1, 0.2169], ["Si", 0.9, 0.8, 0.2169], ["Si", 1.0, 0.5, 0.2169], ["C", 0.15, 0.05, 0.1807], ["C", 0.45, 0.15, 0.1807], ["C", 0.35, 0.45, 0.1807], ["C", 0.65, 0.55, 0.1807], ["C", 0.55, 0.85, 0.1807], ["C", 0.85, 0.95, 0.1807], ["C", 0.75, 0.25, 0.1807], ["C", 0.05, 0.35, 0.1807], ["C", 0.95, 0.65, 0.1807], ["C", 0.25, 0.75, 0.1807], ["Si", 0.0, 0.0, 0.1446], ["Si", 0.3, 0.1, 0.1446], ["Si", 0.2, 0.4, 0.1446], ["Si", 0.5, 0.5, 0.1446], ["Si", 0.4, 0.8, 0.1446], ["Si", 0.7, 0.9, 0.1446], ["Si", 0.6, 0.2, 0.1446], ["Si", 0.9, 0.3, 0.1446], ["Si", 0.8, 0.6, 0.1446], ["Si", 0.1, 0.7, 0.1446], ["C", 0.25, 0.25, 0.1084], ["C", 0.35, 0.95, 0.1084], ["C", 0.45, 0.65, 0.1084], ["C", 0.55, 0.35, 0.1084], ["C", 0.65, 0.05, 0.1084], ["C", 0.75, 0.75, 0.1084], ["C", 0.85, 0.45, 0.1084], ["C", 0.95, 0.15, 0.1084], ["C", 0.05, 0.85, 0.1084], ["C", 0.15, 0.55, 0.1084], ["Si", 0.1002, 0.2048, 0.072], ["Si", 0.1999, 0.8986, 0.0733], ["Si", 0.2986, 0.5999, 0.0729], ["Si", 0.397, 0.3016, 0.0719], ["Si", 0.5018, 0.9967, 0.0728], ["Si", 0.6009, 0.6992, 0.0725], ["Si", 0.6994, 0.4, 0.0723], ["Si", 0.7992, 0.1008, 0.0719], ["Si", 0.8977, 0.8021, 0.0722], ["Si", 0.9986, 0.5028, 0.0725], ["C", 0.1488, 0.0526, 0.0353], ["C", 0.4492, 0.1494, 0.0354], ["C", 0.3449, 0.4512, 0.0356], ["C", 0.6486, 0.5493, 0.0363], ["C", 0.5514, 0.8488, 0.0361], ["C", 0.8475, 0.9517, 0.0354], ["C", 0.7477, 0.2502, 0.0359], ["C", 0.049, 0.3546, 0.0356], ["C", 0.9473, 0.6532, 0.0365], ["C", 0.2484, 0.751, 0.0372], ["Si", 0.9958, 0.0042, 0.0001], ["Si", 0.3095, 0.0671, 0.0057], ["Si", 0.1895, 0.4224, 0.9993], ["Si", 0.4975, 0.5, 0.0015], ["Si", 0.4018, 0.7899, 0.0028], ["Si", 0.6993, 0.8986, 0.9985], ["Si", 0.6005, 0.1991, 0.9992], ["Si", 0.898, 0.3028, 0.0011], ["Si", 0.7984, 0.6003, 0.0009], ["Si", 0.0949, 0.7108, 0.002], ["O", 0.0486, 0.8569, 0.9764], ["O", 0.2859, 0.5976, 0.8839], ["Si", 0.1563, 0.5364, 0.8545], ["O", 0.695, 0.4121, 0.5543], ["O", 0.5044, 0.2454, 0.6285], ["O", 0.0142, 0.9876, 0.8421], ["O", 0.4473, 0.6475, 0.9768], ["O", 0.8001, 0.3599, 0.7246], ["Si", 0.643, 0.0706, 0.9103], ["O", 0.6859, 0.6777, 0.5337], ["O", 0.2487, 0.7538, 0.6222], ["O", 0.977, 0.6268, 0.7658], ["O", 0.3935, 0.7174, 0.7583], ["Y", 0.3619, 0.9562, 0.5998], ["O", 0.4591, 0.498, 0.5957], ["O", 0.7484, 0.8891, 0.5851], ["O", 0.2539, 0.7458, 0.4587], ["O", 0.8492, 0.4515, 0.9765], ["N", 0.5415, 0.3502, 0.9721], ["O", 0.2093, 0.1519, 0.8139], ["O", 0.5584, 0.9874, 0.6426], ["O", 0.8726, 0.5815, 0.6862], ["O", 0.651, 0.238, 0.9019], ["Y", 0.8132, 0.9631, 0.8197], ["Si", 0.4497, 0.8736, 0.7581], ["N", 0.5333, 0.8751, 0.465], ["O", 0.8322, 0.3807, 0.6326], ["N", 0.2198, 0.2163, 0.7227], ["O", 0.1872, 0.9507, 0.558], ["O", 0.702, 0.1316, 0.683], ["Si", 0.8875, 0.6078, 0.8113], ["O", 0.2156, 0.5466, 0.8041], ["O", 0.9408, 0.3173, 0.5532], ["Si", 0.229, 0.2821, 0.9061], ["O", 0.5915, 0.9006, 0.7302], ["O", 0.4943, 0.925, 0.8075], ["O", 0.0946, 0.7359, 0.6973], ["O", 0.0364, 0.0351, 0.4844], ["O", 0.95, 0.1544, 0.9767], ["Si", 0.1227, 0.811, 0.6509], ["O", 0.4909, 0.7649, 0.8784], ["O", 0.475, 0.5545, 0.8209], ["O", 0.7941, 0.8798, 0.6754], ["O", 0.1549, 0.483, 0.5409], ["Y", 0.3077, 0.6149, 0.5662], ["Si", 0.8055, 0.323, 0.5826], ["O", 0.1424, 0.5692, 0.9757], ["Si", 0.4642, 0.0147, 0.4956], ["O", 0.4792, 0.7794, 0.5762], ["O", 0.825, 0.9372, 0.4584], ["O", 0.1364, 0.3846, 0.8771], ["O", 0.3231, 0.439, 0.458], ["O", 0.4915, 0.0285, 0.8907], ["Si", 0.1174, 0.1827, 0.7699], ["O", 0.608, 0.4581, 0.6717], ["O", 0.1795, 0.1259, 0.8999], ["N", 0.2941, 0.0245, 0.4808], ["O", 0.552, 0.5099, 0.901], ["Si", 0.4365, 0.9092, 0.8586], ["O", 0.9844, 0.8016, 0.6213], ["O", 0.1749, 0.9733, 0.6633], ["O", 0.7927, 0.7391, 0.8166], ["O", 0.272, 0.9155, 0.8554], ["O", 0.3693, 0.4474, 0.7448], ["Si", 0.7749, 0.4453, 0.6793], ["O", 0.7822, 0.5213, 0.4772], ["Si", 0.0787, 0.3472, 0.5243], ["O", 0.4901, 0.0421, 0.5461], ["O", 0.3377, 0.9631, 0.7316], ["Si", 0.1616, 0.0413, 0.8526], ["Si", 0.8212, 0.8086, 0.6273], ["O", 0.7568, 0.9843, 0.887], ["Si", 0.6424, 0.7577, 0.5774], ["N", 0.7564, 0.2453, 0.4626], ["Si", 0.2037, 0.0419, 0.7126], ["Si", 0.1655, 0.0531, 0.5174], ["Si", 0.8345, 0.3168, 0.7764], ["Si", 0.2577, 0.3832, 0.7099], ["O", 0.2187, 0.3078, 0.9607], ["O", 0.0047, 0.6013, 0.852], ["O", 0.976, 0.6642, 0.458], ["Si", 0.3644, 0.5675, 0.7811], ["O", 0.5286, 0.517, 0.489], ["O", 0.7145, 0.6783, 0.6208], ["O", 0.3893, 0.3022, 0.8948], ["O", 0.7398, 0.1712, 0.5934], ["O", 0.0741, 0.0307, 0.7476], ["Si", 0.6328, 0.1445, 0.6328], ["Si", 0.4808, 0.4103, 0.6394], ["O", 0.331, 0.4043, 0.6627], ["O", 0.749, 0.7473, 0.9759], ["Si", 0.4501, 0.6061, 0.8714], ["O", 0.3513, 0.9343, 0.9761], ["N", 0.6461, 0.0495, 0.9686], ["Si", 0.6614, 0.9691, 0.6878], ["O", 0.8123, 0.4562, 0.8068], ["O", 0.1725, 0.2114, 0.5345], ["O", 0.7696, 0.1739, 0.7915], ["Si", 0.6725, 0.5236, 0.5159], ["O", 0.4827, 0.1519, 0.4584], ["Si", 0.0132, 0.6, 0.7154], ["O", 0.0037, 0.2952, 0.7785], ["O", 0.1167, 0.4716, 0.7087], ["N", 0.0476, 0.3503, 0.4664], ["Si", 0.5361, 0.3503, 0.9149]]}, "definitions": "The barrier for holes is the channel's valence edge less the insulator's, and that for electrons is the insulator's conduction edge less the channel's. By our own rule, the glass's valence edge passes over one filled level for every 20 anions, which in oxides usually puts it 0.2 to 0.7 eV under the highest, and with nitrogen can put it further. Its conduction edge passes over up to as many empty levels that are spread over fewer than ten atoms.", "run_times": ["r²SCAN and HSE06 on the channel's crystal in our DFT code (8 atoms): 9 s on 16 vCPUs (AMD EPYC).", "melt, quench and vibrations of the glass with PET-MAD, 6 runs (114 atoms): 2,465 to 4,131 s each on 4 vCPUs (AMD EPYC).", "r²SCAN relaxation of the glass in our DFT code, 6 runs (114 atoms): 252 to 622 s each on 16 vCPUs (Intel Xeon).", "levels of the glass in our DFT code, once with HSE06 and twice with dielectric-dependent PBE0, 6 runs (114 atoms): 255 to 846 s each on 16 vCPUs (Intel Xeon).", "melt and quench of the insulator on the channel with PET-MAD, 10 runs (235 atoms): 722 to 1,293 s each on 16 vCPUs (AMD EPYC, Intel Xeon).", "r²SCAN relaxation of the stack in our DFT code, 10 runs (235 atoms): 107 to 227 s each on 16 vCPUs (Intel Xeon)."]}